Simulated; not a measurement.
{"formula": "Cs2LiGdI6", "space_group": "Fm-3m", "property": "Bader charges", "method": {"name": "r²SCAN+rVV10, with Bader's analysis of the density", "program": "our DFT code", "known_error": "In our tests on over 100 crystals, our DFT code's and VASP's mean charges of an element differed by 0.01 e in the median, and by about 0.3 e at most, in perchlorates, where our DFT code's match a calculation with all the electrons."}, "notes": ["A Bader charge is not an oxidation state: in a salt it's usually smaller, and in an alloy it also counts how the atoms share the space.", "Our own script averages the atoms' charges, and gives any maximum of the density on a bond between two like atoms of a non-metal or metalloid to those atoms.", "The values leave out spin–orbit coupling.", "The remaining notes are on the crystal's structure and ground state.", "The gap of a halide in r²SCAN+rVV10 is typically 25 to 35% too narrow, by our tests.", "With spin–orbit coupling a gap in r²SCAN+rVV10 is usually too narrow, so it needn't be nearer the real one than the gap without.", "r²SCAN+rVV10 can choose the wrong magnetic order, or give one to a crystal that really has none."], "caution": "The crystal's structure or ground state is in some doubt; see the notes after the results.", "values": {"mean_charges_e": {"Cs": 0.86, "Li": 0.91, "Gd": 1.87, "I": -0.75}, "mean_basin_volumes_Å3": {"Cs": 42.7, "Li": 4.1, "Gd": 17.8, "I": 52.3}}, "structure": {"cell": {"a": 11.901}, "sites": [["Cs", "8c", 0.25, 0.25, 0.25], ["Li", "4a", 0, 0, 0], ["Gd", "4b", 0.5, 0.5, 0.5], ["I", "24e", 0.2463, 0, 0]], "relaxed_in": "r²SCAN+rVV10", "starting_structure": "a calculated one from the Open Quantum Materials Database"}, "ground_state": {"method": "r²SCAN+rVV10", "program": "our DFT code", "energy_above_hull_meV_per_atom": 1, "magnetic_order": "ferromagnetic", "kind_of_order_is_decided_in_this_method": false}, "notes_on_the_results": {"notes": ["The remaining notes are on the crystal's structure and ground state.", "The magnetic order is undecided, since the lowest states are too close to rank with confidence. The spins lie 8.4 Å or more apart and hardly couple, so they would be paramagnetic at all but the lowest temperatures."]}, "run_times": {"this_property": ["Our DFT code, r²SCAN+rVV10 single point with Bader charges (10 atoms, 128 k-points, spin-polarised): 2.0 min on 4 vCPUs (Intel Xeon)."]}}